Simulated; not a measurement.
{"formula": "Nd2Pd2O7", "space_group": "Fd-3m", "property": "refractive index and optical absorption", "method": {"name": "r²SCAN by independent particles, moved to HSE06's gap, without excitons, local fields, phonons or spin–orbit coupling", "program": "our DFT code", "known_error": "We have no test with 4f electrons held in the core, and in our tests on 54 other crystals with direct gaps over 1.2 eV, it missed the refractive index measured below the gap by 3% on average."}, "notes": ["The 4f electrons of Nd are held in the core, so every transition from or to them is missing, and the real crystal can absorb light below these onsets.", "The onsets share the error of HSE06's gap. We have no test on such crystals, and in our tests on nine compounds of Pd, Pt or Ir without moments, none an oxide, fluoride or chloride, HSE06 missed the measured gap by 0.3 eV on average, either way.", "Coordinates of k are in the reciprocal axes of the conventional cell.", "The remaining notes are on the crystal's structure and ground state.", "Nd is calculated as trivalent, with its 4f electrons held in the core, so their moment and levels are left out. Its PAW file is pslibrary's, regenerated with an added f projector that was set by agreement with VASP."], "caution": "Some of these results are doubtful; see the notes after them.", "values": {"refractive_index_at_long_wavelengths": 2.62, "electronic_permittivity": 6.89, "refractive_index_at_589_nm": 2.86, "abbe_number": null, "onset_of_direct_absorption_at_1_per_μm_eV": 2.85, "onset_above_band_gap_eV": 0.64, "onset_of_direct_absorption_at_10_per_μm_eV": 3.18, "direct_absorption_at_589_nm_per_μm": 0, "efficiency_of_an_ideal_solar_cell_0.5_μm_thick_by_direct_absorption_percent": 5.1}, "structure": {"origin_choice": 2, "cell": {"a": 10.392}, "sites": [["Nd", "16c", 0, 0, 0], ["Pd", "16d", 0.5, 0.5, 0.5], ["O", "8a", 0.125, 0.125, 0.125], ["O", "48f", 0.4174, 0.125, 0.125]], "relaxed_in": "r²SCAN", "starting_structure": "a calculated one from the Alexandria database"}, "ground_state": {"method": "r²SCAN", "program": "our DFT code", "energy_above_hull_meV_per_atom": 0, "magnetic_order_without_4f_moments": "none"}, "notes_on_the_results": {"notes": ["Every transition is moved up by 1.31 eV, which makes the least direct gap 2.68 eV, as in HSE06. The band gap in HSE06 is 2.21 eV, and without phonons nothing is absorbed between the two.", "The transition across r²SCAN's least direct gap, at a point near k = (0.44, 0, 0), is forbidden or nearly so: its Kane energy 2|p|²/m is under 0.01 eV. The first transition at that point whose mean Kane energy is 1 eV or more lies 1.14 eV higher.", "Up to 10 eV, the mean ε₂, smoothed by 0.1 eV, has peaks of 14 at 3.9 eV and 3.1 at 8.9 eV.", "The index rises by 0.2329 from 656 to 486 nm, for an Abbe number of 8.0, which doesn't count, since the crystal absorbs at or near those wavelengths.", "Sunlight (AM1.5G) offers 10.5 mA/cm² above the band gap of 2.21 eV, of which a film 500 nm thick on a mirror, with no reflection at its front, absorbs 3.0 by direct transitions. With only the radiative loss of a perfect absorber with that gap, a film's efficiency would be 5.1%. With so indirect a gap a real film also absorbs with a phonon's help, as silicon does, and could be far more efficient.", "The remaining notes are on the crystal's structure and ground state.", "In our tests on compounds of Rh, Ir, Pd, Pt or Au with oxygen or a halogen, so narrow a gap in r²SCAN was typically 45 to 65% narrower than HSE06's, which may itself be too wide."]}, "run_times": {"this_property": ["Our DFT code, HSE06 single point with band energies (22 atoms, 4×4×4 k-mesh, bands at 1 k-point): 71 s on 16 vCPUs (Intel Xeon).", "Our DFT code, r²SCAN single point with independent-particle optics, 2 runs (22 atoms, 5×5×5 k-mesh): 17 s (1 k-point for the optics, 68 empty bands) and 3.9 min (103 empty bands, k·p interpolation between the k-points) on 4 vCPUs (Intel Xeon).", "Together these used 36 vCPU-minutes."]}}